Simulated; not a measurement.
{"formula": "SrMg4In15", "space_group": "P4/mmm", "property": "plasma frequency and Fermi velocity", "method": {"name": "r²SCAN", "program": "The DFT code and BoltzTraP2 26.3.1", "known_error": "In our tests on 28 metals, its plasma frequencies missed the measured ones by 13% in the median and were mostly too high, most of all in the magnets Fe and FeSn, at 1.7 and 2.6 times the measured."}, "notes": ["BoltzTraP2 interpolated the bands from 1890 irreducible k-points. The sums over the Fermi surface are at 300 K, without spin–orbit coupling. The plasma frequency is Drude's, unscreened. All electrons are taken to have one mean free path λ, which isn't calculated. Correlations that make electrons heavier are left out."], "structure": {"cell": {"a": 4.664, "c": 23.01}, "sites": [["Sr", "1a", 0, 0, 0], ["Mg", "2g", 0, 0, 0.2053], ["Mg", "2g", 0, 0, 0.4018], ["In", "1c", 0.5, 0.5, 0], ["In", "2e", 0, 0.5, 0.5], ["In", "2h", 0.5, 0.5, 0.2073], ["In", "2h", 0.5, 0.5, 0.4026], ["In", "4i", 0, 0.5, 0.1103], ["In", "4i", 0, 0.5, 0.3042]], "relaxed_in": "r²SCAN", "starting_structure": "a calculated one from the Alexandria database"}, "values": {"plasma_frequency_eV": 6.51, "rms_fermi_velocity_1e5_m_per_s": 9.99, "resistivity_times_mean_free_path_1e-16_ohm_m2": 12.4, "lowest_plasma_frequency_eV": 5.58, "highest_plasma_frequency_eV": 6.93, "resistivity_times_mean_free_path_along_best_axis_1e-16_ohm_m2": 11.1, "resistivity_times_mean_free_path_along_worst_axis_1e-16_ohm_m2": 16.1}, "ground_state": {"method": "r²SCAN", "program": "dft", "energy_above_hull_meV_per_atom": 40, "magnetic_order": "none"}, "notes_on_the_results": {"notes": ["The plasma frequency is 6.93 eV in the ab plane and 5.58 along c, with a root mean square of 6.51. On their own k-mesh, these sums have 0.41 states per eV and atom at the Fermi level.", "The resistivity times λ is 11.1 × 10⁻¹⁶ Ω m² in the ab plane and 16.1 along c, with a harmonic mean of 12.4."]}, "run_times": {"this_property": ["r²SCAN single point with band energies, 12 runs (20 atoms, 98 k-points): from 11 s (bands at 28 k-points) to 95 s (bands at 320 k-points) on 16 vCPUs, summing to 12 min.", "BoltzTraP2, band interpolation and Boltzmann transport, 6 runs (20 atoms, 14 bands): from 8 s (28 irreducible k-points) to 38 s (1,890 irreducible k-points) on 4 vCPUs (Intel Xeon), summing to 97 s.", "Together these used 3.3 vCPU-hours."]}}